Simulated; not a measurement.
{"formula": "Ti5Ga2C3", "space_group": "R-3m", "property": "a calculation that gave no result", "of": {"calculation": "a search for hops in a learned potential", "settings": {"ion": "Ti", "by": "vacancy"}}, "method": {"name": "a search for hops in a learned potential, for the crystal as relaxed in r²SCAN", "program": "UPET 0.3.1, and the DFT code"}, "structure": {"cell": {"a": 3.074, "c": 47.414}, "sites": [["Ti", "3a", 0, 0, 0], ["Ti", "6c", 0, 0, 0.1908], ["Ti", "6c", 0, 0, 0.2835], ["Ga", "6c", 0, 0, 0.0964], ["C", "3b", 0, 0, 0.5], ["C", "6c", 0, 0, 0.3606]], "relaxed_in": "r²SCAN", "starting_structure": "a calculated one, made by putting other elements into a structure from the Materials Project or the Crystallography Open Database and relaxing it with the learned potential PET-OMat"}, "ground_state": {"method": "r²SCAN", "program": "dft", "energy_above_hull_meV_per_atom": 0, "magnetic_order": "none"}, "notes_on_the_results": {"notes": ["No barrier is given for Ti by vacancies in all three directions, since the lowest path that was found between Ti's own sites needs a hop of 4.40 Å, while Ga's lie 2.82 Å from them, so that a cycle of jumps through those, which isn't tried, may be lower. So DFT had no sound path to calculate. The search ran in the learned potential PET-MAD, in a supercell of 70 atoms that repeats every 8.1 Å, with the crystal's lattice held. The vacancy and its saddles were then relaxed again in a cell of 280 atoms (16.3 Å), whose energies are given. The vacancy is lowest at Ti2. It is 0.10 eV higher at Ti3 and 2.10 eV higher at Ti1. Energies are counted from the vacancy's lowest form. The vacancy's lowest hops are one from Ti2 to Ti2, of 3.07 Å along a, with its saddle at 3.20 eV; one from Ti3 to Ti3, of 3.07 Å along a, at 3.27 eV; one from Ti2 to Ti2, of 2.90 Å, at 3.32 eV; one from Ti2 to Ti3, of 4.40 Å along c, at 4.21 eV; one from Ti3 to Ti1, of 2.95 Å, at 4.91 eV. Of 9 candidate hops, 5 were followed to a saddle. The search dropped 4 of the 9 beforehand, for lying over about 5 eV halfway or for sliding to another resting place. As the potential relaxes them, without DFT, the hops that it followed to a saddle cross the crystal in all three directions at 4.91 eV, which fails a check and may be far off. That figure doesn't count as a value. Every barrier, place, length and energy here, but the perfect crystal's, comes from structures that the learned potential relaxed and DFT didn't. In the supercell the potential has 3.23 eV for the saddle that limits its own easiest path, and on the same structures, with no atom moved, a second potential, PET-OMat, has 3.11 eV."]}, "run_times": {"this_calculation": ["The learned potential PET-MAD, relaxations and nudged elastic bands for a vacancy's hops, then single points of the smaller cell in PET-OMat (69 atoms, at least 5 paths, minima and saddles relaxed again with 279 atoms): 5.5 min on 16 vCPUs (AMD EPYC)."]}}